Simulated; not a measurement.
{"title": "HCl splitting its H–Cl bond, from starts over AlF₂ and O, on amorphous Al₂O₃ with 7.2 F per nm², at site 1", "sort": "a cation's further halogenation", "process": "chemical etching, by neutral molecules or atoms in a vacuum, with no ions, light or solvent", "equation": "*AlF₂ + HCl(g) → *AlF₂–Cl + H (on 1 O)", "notation": "A star marks an atom that is bound to the rest of the solid, a dot a dangling bond, and (g) one molecule or atom in the gas. A cation is written with every halogen that touches it, shared ones included, and without its other anions, so that isn't its valence.", "surface": "amorphous Al₂O₃ with 7.2 F per nm². The values are those of this slab's site 1 alone, and a glass's other sites can differ widely, even with the same formula.", "molecules": ["HCl, hydrogen chloride"], "series": [{"series": "A molecule parts over two of the surface's atoms (the proton's relay: none; the surface: amorphous Al₂O₃ with 7.2 F per nm²; the site: 1; the cation's halogens: F₂; the atoms to which its halves are drawn: Al and O)", "what_changes": "the etchant", "here": "HCl"}, {"series": "A molecule parts over two of the surface's atoms (the etchant: HCl; the proton's relay: none; the cation's halogens: F₂; the atoms to which its halves are drawn: a cation and O)", "what_changes": "the surface and its site", "here": "amorphous Al₂O₃ with 7.2 F per nm²; site 1, Al and O"}], "method": {"slab": "The slab was cut from a glass that the learned potential PET-MAD-S 1.6 quenched from the melt, and that r²SCAN+rVV10 relaxed to zero stress. Its lower part is held, and carries three split water molecules. That potential placed the water, and annealed the slab, and r²SCAN+rVV10 then chose among several forms. The top's F atoms took the places of the hydroxyls from four split water molecules. For this record DFT relaxed all but the 52 held atoms of the slab's 103 (Al₃₆H₆O₅₃F₈), in a periodic cell of 10.36 by 10.70 Å at 90° (1.11 nm²) that is 25 Å high. The cell's sides and the held atoms' places were set beforehand, with our DFT code, another plane-wave PAW code.", "dft": "Plane-wave PAW DFT in VASP 6.6.1, with a cutoff of 500 eV, the Γ point alone, Gaussian smearing of 0.01 eV and a dipole correction. Each gas is one molecule in a box, at the same cutoff. The PAW datasets are VASP's Al, Cl_h, F_GW_new, H_GW and O_GW_new, whose projectors are applied in real space on slabs. Structures were converged on r²SCAN+rVV10's own forces, to 0.03 eV/Å unless a doubt says otherwise, by our optimiser, in which a learned potential only chooses the next point. Each energy is then a single point from a fresh start, with its total moment held at a whole number. Where a closed shell on a slab had orbitals that polarise easily, or a narrow gap, a start with opposed moments was tried too, and a triplet if that won, if the gap was narrow or, in r²SCAN+rVV10, if one atom had filled and empty levels close together. A molecule with a small gap was tried at other total moments. Other methods began from r²SCAN+rVV10's moments, and on a slab kept an open shell's total. The lowest state is given, and that search can miss a lower one. The values in HSE06-D3(BJ), rev-vdW-DF2 and RPBE are such single points on r²SCAN+rVV10's structures, and not those methods' own minima or saddles. RPBE has no dispersion term, so can put a state that dispersion binds, as it does a large adsorbed molecule, far too high. Short launches in RPBE start each run, seed its spins, and print the charges of r²SCAN+rVV10's orbitals, which they then hold still. Their energies and forces, of which VASP can warn, aren't used. HSE06's exact exchange is on VASP's coarser grid (PRECFOCK = Fast), which by an estimate puts about 1% of such cases off by 0.02 to 0.05 eV, or over 10% of a small value.", "search": "Paths were searched with the potential PET-MAD (PET-MAD-S 1.6, learned from r²SCAN without spin), with D3(BJ) added. From 5 choices of reacting atoms it relaxed 97 poses with the bonds half made, tried to climb from 9 of them to saddles, and drove the bonds from 10 other starts, and found 11 paths, repeats included. The choices were of these sorts: over two bonded atoms; over two atoms that aren't bonded. 3 of the lowest paths were then tried in DFT. The record gives one that runs downhill from the gas if there is one, and otherwise the lowest, preferring those without side reactions. Each saddle has a negative curvature in DFT, and was followed down on both sides. A lower path, or another reaction altogether, may exist. Any barrier between the gas and the path's start wasn't searched for in DFT. Beside those counts, a second search from 28 new starts, with another learned potential, offered DFT no further path.", "zero_point_terms": "They are harmonic, from the vibrations of 11 atoms at and around the reacting bonds, with all the others held. DFT's are from central differences of 0.03 Å, which soften the turning of an X–H, so that a free H₂'s or HF's reads up to about 200i cm⁻¹. "}, "known_errors": ["This sort of step hasn't been checked against measurements. Where 17 saddles from the same search were set against experiments, mostly for small molecules on silicon and metals, r²SCAN+rVV10's energy from the gas was off by 0.38 eV on average (70% of their mean size), and too low in 16. These checks, and any counts of repeated searches, are from calculations in our DFT code, another code. The quickest 26 of 28 steps that were searched afresh in both codes had the same sort of outcome, though in one a search found only a part of the path. Their r²SCAN+rVV10 barriers and other energies differed by a mean 0.018 eV (under 2%), and by at most 0.05 eV but for two reaction energies (0.13 and 0.28 eV), whose searches probably found different products. The other 2 weren't compared.", "In a random 44 steps with a whole barrier, a harder search from another seed moved that by a mean 0.04 eV (3%), and lowered no highest saddle by over 0.05 eV, but in two it found only a barrier 0.3 or 0.5 eV (5 or 48%) higher. Of eight with a partial or stray path, it lowered one by 1.05 eV (75% of those barriers' mean). Of 11 with no barrier, it gave a saddle in one. ", "Energies are electronic ones, extrapolated to no smearing, with no zero-point, thermal or entropy terms and no spin–orbit coupling. They hold for this slab and coverage, and the slab's size wasn't varied for this case."], "doubts": ["This is one patch of 1.1 nm² of one glass, whose sites differ from each other and from other patches'."], "reacting_bonds": {"mechanism_searched": "The molecule's Cl goes to Al. Its H is drawn towards O, but may end elsewhere.", "site_and_mechanism": "over two atoms that aren't bonded", "bonds_to_form": ["Al75–Cl104"], "bonds_to_break": ["Cl104–H105"], "pairs_that_the_search_drew_together": ["O61–H105"]}, "outcome": "One saddle was found on the path.", "values": [{"quantity": "barrier", "definition": "The energy of the saddle less that of the adsorbed complex. The path itself starts 0.17 eV above the latter, and no barrier between those two was calculated.", "eV": {"r²SCAN+rVV10": 0.83, "HSE06-D3(BJ)": 0.88, "rev-vdW-DF2": 0.84, "RPBE": 1.08}, "agreement": "The slab's 3 methods with dispersion span 0.05 eV, or 6% of r²SCAN+rVV10's value.", "zero_point_term_to_add_eV": {"r²SCAN+rVV10": -0.02}}, {"quantity": "saddle's energy from the gas", "definition": "The energy of the saddle less that of the reactants apart. It's negative where the saddle lies below the gas's level.", "eV": {"r²SCAN+rVV10": 0.15, "HSE06-D3(BJ)": 0.21, "rev-vdW-DF2": 0.21, "RPBE": 0.81}, "agreement": "The slab's 3 methods with dispersion agree on the sign, and span 0.06 eV, or 40% of r²SCAN+rVV10's value. RPBE, without dispersion, has the same sign as r²SCAN+rVV10.", "zero_point_term_to_add_eV": {"r²SCAN+rVV10": 0.04}}, {"quantity": "reverse barrier", "definition": "The energy of the saddle less that of the path's end.", "eV": {"r²SCAN+rVV10": 0.43, "HSE06-D3(BJ)": 0.44, "rev-vdW-DF2": 0.32, "RPBE": 0.26}, "agreement": "The slab's 3 methods with dispersion span 0.12 eV, or 28% of r²SCAN+rVV10's value.", "zero_point_term_to_add_eV": {"r²SCAN+rVV10": -0.11}}, {"quantity": "adsorption energy", "definition": "The energy of the adsorbed complex less that of the reactants apart. It's negative where the gas binds, before it reacts. Only places near the reacting sites were searched.", "eV": {"r²SCAN+rVV10": -0.68, "HSE06-D3(BJ)": -0.67, "rev-vdW-DF2": -0.64, "RPBE": -0.28}, "agreement": "The slab's 3 methods with dispersion agree on the sign, and span 0.04 eV, or 6% of r²SCAN+rVV10's value. RPBE, without dispersion, has the same sign as r²SCAN+rVV10.", "zero_point_term_to_add_eV": {"r²SCAN+rVV10": 0.06}}, {"quantity": "reaction energy", "definition": "The energy of the path's end less that of the reactants apart. It's negative where the step releases energy. The product is the minimum in which this path ends, and may not be the lowest.", "eV": {"r²SCAN+rVV10": -0.28, "HSE06-D3(BJ)": -0.23, "rev-vdW-DF2": -0.11, "RPBE": 0.55}, "agreement": "The slab's 3 methods with dispersion agree on the sign, and span 0.17 eV, or 61% of r²SCAN+rVV10's value. RPBE, without dispersion, has the opposite sign to r²SCAN+rVV10.", "zero_point_term_to_add_eV": {"r²SCAN+rVV10": 0.15}}, {"quantity": "reaction energy to the lowest product found", "definition": "The energy of the same bond's splitting, to the lowest product of a separate search over sites and conformers, which a learned potential proposed and DFT relaxed. No path to that product was calculated. This case's series take this value. Its route or site: over two bonded atoms. In it Al75 is bonded to F100, O90, F102 and Cl104; O77 is bonded to H105, Al84 and Al63; Cl104 is bonded to Al75; H105 is bonded to O77. The lowest product also has Al89–F102 formed, and Al75–O77 and Al84–F100 parted, which its energy includes.", "eV": {"r²SCAN+rVV10": -1.57, "HSE06-D3(BJ)": -1.59, "rev-vdW-DF2": -1.45, "RPBE": -1.37}, "agreement": "The slab's 3 methods with dispersion agree on the sign, and span 0.14 eV, or 9% of r²SCAN+rVV10's value. RPBE, without dispersion, has the same sign as r²SCAN+rVV10."}], "rate_constants": {"about": "log₁₀ of rates in s⁻¹ over one saddle at one site, by harmonic transition-state theory. Each takes its method's energies, and r²SCAN+rVV10's quantum vibrations of the atoms that the zero-point terms cover, with those under 50 cm⁻¹ raised to that. The spread is that of the methods with dispersion. It isn't the whole error, since tunnelling, other paths, anharmonic motion and the other atoms' entropy are left out. None is given where a barrier is too low for the theory, or from a molecule that the method binds by under 3kT. They haven't been checked against measurements, and aren't rates of growth or etching.", "tables": [{"of": "From the gas over the saddle. It's for a free site and an ideal gas at 1 Torr, and holds while adsorbed molecules mostly desorb again. None is given where they would mostly fill the site.", "rates": [{"celsius": 250, "log10_per_second": {"r²SCAN+rVV10": 0.7, "HSE06-D3(BJ)": 0.1, "rev-vdW-DF2": 0.1, "RPBE": -5.6}, "spread_in_decades": 0.6}, {"celsius": 600, "log10_per_second": {"r²SCAN+rVV10": 1.4, "HSE06-D3(BJ)": 1.1, "rev-vdW-DF2": 1.1, "RPBE": -2.3}, "spread_in_decades": 0.3}]}, {"of": "From the adsorbed complex over the saddle. The molecule can desorb instead, so this doesn't rank gases by how readily they react.", "rates": [{"celsius": 25, "log10_per_second": {"r²SCAN+rVV10": -1.5, "HSE06-D3(BJ)": -2.3, "rev-vdW-DF2": -1.6, "RPBE": -5.7}, "spread_in_decades": 0.8}, {"celsius": 250, "log10_per_second": {"r²SCAN+rVV10": 4.5, "HSE06-D3(BJ)": 4.0, "rev-vdW-DF2": 4.4, "RPBE": 2.1}, "spread_in_decades": 0.5}, {"celsius": 600, "log10_per_second": {"r²SCAN+rVV10": 7.7, "HSE06-D3(BJ)": 7.4, "rev-vdW-DF2": 7.6, "RPBE": null}, "spread_in_decades": 0.3}]}, {"of": "Backwards from the path's end over the saddle.", "rates": [{"celsius": 25, "log10_per_second": {"r²SCAN+rVV10": 7.6, "HSE06-D3(BJ)": 7.5, "rev-vdW-DF2": 9.6, "RPBE": 10.6}, "spread_in_decades": 2.1}, {"celsius": 250, "log10_per_second": {"r²SCAN+rVV10": 10.2, "HSE06-D3(BJ)": 10.1, "rev-vdW-DF2": 11.3, "RPBE": 11.9}, "spread_in_decades": 1.2}, {"celsius": 600, "log10_per_second": {"r²SCAN+rVV10": 11.6, "HSE06-D3(BJ)": 11.5, "rev-vdW-DF2": 12.2, "RPBE": null}, "spread_in_decades": 0.7}]}]}, "states": {"about": "All of these are r²SCAN+rVV10's, unless a key names another method. An atom's number is its place in the cell, and a bonded neighbour is any atom within about 1.3 times the sum of the covalent radii, which at a saddle can be a mere contact. Energies count from the surface before the step, with any arriving gas far away. An imaginary wavenumber is from DFT's curvature along a direction that the optimiser's model gave, so its size is roughly a lower limit. Stiff vibrations are the harmonic ones above 1300 cm⁻¹, of the atoms around the reacting bonds alone. A slab's gap and edges are those of the whole thin slab at its k-points, surface states and underside included, so they aren't the material's own. Where a molecule has no bound empty level, its LUMO is a state of its box. The dipole is the whole cell's, and is positive where its positive end is on top. Bader's charges are from VASP's smooth valence density, in basins that critic2 found, and in tests lay up to 0.23 e from those of our DFT code (about 6% of Si's, and 10% of H's). ", "in_order": [{"state": "the surface before the step", "is": "a minimum", "bonded_neighbours_Å": {"O61": "Al80 1.74, Al88 1.80, Al54 1.94", "Al75": "F102 1.65, F100 1.72, O90 1.79, O77 1.82"}, "bader_charges_e": {"O61": -1.64, "Al75": 2.5}, "gap_eV": {"r²SCAN+rVV10": 4.48, "HSE06-D3(BJ)": 5.53}, "band_edges_from_the_vacuum_eV": {"r²SCAN+rVV10": {"highest_filled": -8.39, "lowest_empty": -3.91}, "HSE06-D3(BJ)": {"highest_filled": -9.28, "lowest_empty": -3.74}}, "dipole_e_Å": -1.36}, {"state": "the arriving gas", "is": "a molecule of HCl", "lengths_Å": {"Cl104–H105": 1.28}, "stiff_vibrations_per_cm": [2979], "bonded_neighbours_Å": {"Cl104": "H105 1.28", "H105": "Cl104 1.28"}, "bader_charges_e": {"Cl104": -0.3, "H105": 0.3}, "homo_lumo_gap_eV": {"r²SCAN+rVV10": 7.79, "HSE06-D3(BJ)": 8.3}}, {"state": "the adsorbed complex", "is": "a minimum off the path, the lowest that was found with the gas whole, which may lie at another site", "energy_eV": -0.68, "lengths_Å": {"Cl104–H105": 1.35, "Cl104–Al89": 2.48, "H105–F100": 1.58}, "stiff_vibrations_per_cm": [2115], "bonded_neighbours_Å": {"Al89": "F71 1.81, O81 1.83, O90 1.86, O78 1.91, O56 2.07, Cl104 2.48", "F100": "Al75 1.70", "Cl104": "H105 1.35, Al89 2.48", "H105": "Cl104 1.35"}, "bader_charges_e": {"Al89": 2.52, "F100": -0.83, "Cl104": -0.48, "H105": 0.47, "sum over the atoms from the gas": 0.0}, "gap_eV": {"r²SCAN+rVV10": 4.64, "HSE06-D3(BJ)": 5.68}, "dipole_e_Å": -1.36, "other_bonds_since_the_reactants": "Al89–Cl104 formed, and Al84–F100 parted"}, {"state": "the path's start", "is": "a minimum", "energy_eV": -0.51, "lengths_Å": {"Al75–Cl104": 4.28, "Cl104–H105": 1.31, "O61–H105": 3.1}}, {"state": "the saddle", "is": "a saddle", "energy_eV": 0.15, "lengths_Å": {"Al75–Cl104": 2.6, "Cl104–H105": 1.36, "O61–H105": 1.62}, "angles_deg": {"H105–Cl104–Al75": 81}, "stiff_vibrations_per_cm": [1978], "bonded_neighbours_Å": {"O61": "Al80 1.75, Al88 1.83, Al54 2.15", "Al75": "F100 1.66, F102 1.80, O90 1.84, O77 1.86, Cl104 2.60", "Cl104": "H105 1.36, Al75 2.60", "H105": "Cl104 1.36"}, "bader_charges_e": {"O61": -1.59, "Al75": 2.51, "Cl104": -0.48, "H105": 0.43, "sum over the atoms from the gas": -0.05}, "gap_eV": {"r²SCAN+rVV10": 4.43, "HSE06-D3(BJ)": 5.5}, "dipole_e_Å": -1.42, "other_bonds_since_the_reactants": "Al63–F102 formed, and Al84–F100 parted"}, {"state": "the path's end", "is": "a minimum", "energy_eV": -0.28, "lengths_Å": {"Al75–Cl104": 2.21, "Cl104–H105": 2.05, "O61–H105": 1.01}, "stiff_vibrations_per_cm": [2944], "bonded_neighbours_Å": {"O61": "H105 1.01, Al80 1.78, Al88 1.89", "Al75": "F100 1.74, F102 1.89, O90 1.88, O77 1.89, Cl104 2.21", "Cl104": "Al75 2.21", "H105": "O61 1.01"}, "bader_charges_e": {"O61": -1.54, "Al75": 2.5, "Cl104": -0.77, "H105": 0.67, "sum over the atoms from the gas": -0.1}, "gap_eV": {"r²SCAN+rVV10": 4.02, "HSE06-D3(BJ)": 4.88}, "dipole_e_Å": -1.52, "other_bonds_since_the_reactants": "Al63–F102 formed, and Al54–O61 parted"}]}, "structures": {"about": "Positions in Å of the reacting groups and the atoms that hold them, with the vacuum along +z. The minima and saddles are r²SCAN+rVV10's. The slab is periodic in its plane, so two bonded atoms may be printed a cell apart.", "the path's start": "Al54 -0.78 4.26 13.69; O61 0.54 5.42 14.45; Al75 -1.03 2.60 16.12; O77 -0.85 1.17 15.03; Al80 2.27 5.25 14.33; Al88 -0.39 6.96 14.36; O90 -1.65 4.09 15.37; F100 -2.10 1.73 17.12; F102 0.43 2.92 16.89; Cl104 2.08 5.31 17.29; H105 1.32 4.24 17.20", "the saddle": "Al54 -0.86 4.21 13.59; O61 0.60 5.45 14.57; Al75 -0.71 2.58 16.06; O77 -1.04 1.17 14.88; Al80 2.31 5.26 14.24; Al88 -0.37 6.99 14.37; O90 -1.54 4.03 15.29; F100 -1.55 2.07 17.39; F102 0.97 2.08 15.69; Cl104 0.57 4.44 17.36; H105 0.55 5.01 16.13", "the path's end": "Al54 -1.03 4.08 13.49; O61 0.73 5.56 14.80; Al75 -0.68 2.58 16.05; O77 -1.10 1.26 14.76; Al80 2.41 5.27 14.30; Al88 -0.38 7.04 14.39; O90 -1.57 4.03 15.23; F100 -1.85 1.76 17.04; F102 1.00 1.85 15.59; Cl104 0.39 3.99 17.38; H105 0.53 5.14 15.69"}, "run_times": ["search for the step's paths with the learned potential PET-MAD and D3(BJ) (105 atoms): 1,762 s on 16 vCPUs (Intel Xeon).", "starts for a second search with the learned potential PET-MAD and D3(BJ) (105 atoms): 581 s on 8 vCPUs (AMD EPYC).", "searches for saddles and their ends with a learned potential, and not DFT (105 atoms): 52 s on one shared H100.", "r²SCAN+rVV10 relaxation in VASP, with the learned potential PET-MAD choosing the steps, 7 runs (103 to 105 atoms): 213 to 693 s each on 32 vCPUs (AMD EPYC, Intel Xeon).", "r²SCAN+rVV10 single point in VASP, after a rough start in RPBE, 10 runs (103 to 105 atoms): 194 to 312 s each on 32 vCPUs (AMD EPYC).", "r²SCAN+rVV10 relaxation of a molecule in VASP, with the learned potential PET-MAD choosing the steps (2 atoms): 57 s on 8 vCPUs (AMD EPYC).", "r²SCAN+rVV10 single point of a molecule in VASP, after a rough start in RPBE (2 atoms): 91 s on 8 vCPUs (AMD EPYC).", "r²SCAN+rVV10 search for saddles and their ends in VASP, with the learned potential PET-MAD choosing the steps (105 atoms): 3,355 s on 32 vCPUs (Intel Xeon).", "search for the lowest product with the learned potential PET-MAD and D3(BJ) (105 atoms): 485 s on 16 vCPUs (AMD EPYC).", "rev-vdW-DF2 single point in VASP, after a rough start in RPBE, 5 runs (103 to 105 atoms): 119 to 196 s each on 16 vCPUs (AMD EPYC).", "RPBE single point in VASP, after a rough start in RPBE, 5 runs (103 to 105 atoms): 102 to 177 s each on 16 vCPUs (AMD EPYC).", "HSE06-D3(BJ) single point in VASP, after a rough start in RPBE, 5 runs (103 to 105 atoms): 271 to 515 s each on 32 vCPUs (AMD EPYC).", "rev-vdW-DF2 single point of a molecule in VASP, after a rough start in RPBE (2 atoms): 48 s on 8 vCPUs (AMD EPYC).", "RPBE single point of a molecule in VASP, after a rough start in RPBE (2 atoms): 26 s on 8 vCPUs (AMD EPYC).", "HSE06-D3(BJ) single point of a molecule in VASP, after a rough start in RPBE (2 atoms): 37 s on 8 vCPUs (AMD EPYC).", "r²SCAN+rVV10 force constants by finite differences in VASP, 4 runs (103 to 105 atoms): 2,520 to 3,550 s each on 32 vCPUs (AMD EPYC, Intel Xeon).", "r²SCAN+rVV10 force constants by finite differences in VASP (2 atoms): 359 s on 8 vCPUs (AMD EPYC)."]}